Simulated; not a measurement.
{"formula": "CaSn5Se6", "space_group": "C2/m", "property": "Mössbauer parameters", "of": {"nucleus": "119Sn"}, "method": {"name": "r²SCAN+rVV10", "program": "dft", "known_error": "In our tests its isomer shifts missed 27 measured ones by 0.12 mm/s on average, and its splittings were typically a quarter off, and too large for tin(II)."}, "notes": ["The parameters are for atoms at rest. Velocities are for the γ ray of 23.87 keV. The splitting has the sign of eQVzz, for the excited level's tabulated quadrupole moment Q of −132 mb (Stone, IAEA, INDC(NDS)-0833, 2021). A site's number counts its element's sites in the structure's order.", "The isomer shift is against CaSnO₃ or SnO₂, from the density at the nucleus by a straight line that is fitted to the measured shifts of 27 sites. How well it ranks similar crystals hasn't been tested.", "Spin–orbit coupling is left out, which can move the gradients at and beside Sn. In our tests it moved some heavy elements' by next to nothing, and Bi's in Bi₂Se₃ by over half."], "caution": "The crystal's structure or ground state is in some doubt; see the notes after the results.", "structure": {"cell": {"a": 7.338, "b": 12.709, "c": 7.345, "beta": 109.46}, "sites": [["Ca", "2a", 0, 0, 0], ["Sn", "2d", 0, 0.5, 0.5], ["Sn", "4g", 0, 0.3305, 0], ["Sn", "4h", 0, 0.1631, 0.5], ["Se", "4i", 0.2458, 0, 0.7501], ["Se", "8j", 0.2461, 0.1648, 0.2457]], "relaxed_in": "r²SCAN+rVV10", "starting_structure": "a calculated one from the Alexandria database"}, "values": {"sites": {"Sn1": {"isomer_shift_mm_per_s": 3.81, "quadrupole_splitting_mm_per_s": -0.38, "Vzz_1e21_V_per_m2": 4.59, "asymmetry": 0.17, "Vzz_axis": "towards a neighbouring Se"}, "Sn2": {"isomer_shift_mm_per_s": 3.71, "quadrupole_splitting_mm_per_s": 0.05, "Vzz_1e21_V_per_m2": -0.56, "asymmetry": 0.62, "Vzz_axis": "at 78° to its shortest bond (to Se)"}, "Sn3": {"isomer_shift_mm_per_s": 3.81, "quadrupole_splitting_mm_per_s": 0.18, "Vzz_1e21_V_per_m2": -2.12, "asymmetry": 0.08, "Vzz_axis": "towards a neighbouring Se"}}, "mean_isomer_shift_mm_per_s": 3.77}, "ground_state": {"method": "r²SCAN+rVV10", "program": "dft", "energy_above_hull_meV_per_atom": 54, "magnetic_order": "none"}, "notes_on_the_results": {"notes": ["By Löwdin's projections, Sn1's valence shell holds 1.90 s and 1.69 p electrons, of which the p orbital along the axis of Vzz holds 0.53 electrons, and the two across it 0.58 each on average; Sn2's valence shell holds 1.88 s and 1.74 p electrons, of which the p orbital along the axis of Vzz holds 0.58 electrons, and the two across it 0.58 each on average; Sn3's valence shell holds 1.90 s and 1.70 p electrons, of which the p orbital along the axis of Vzz holds 0.58 electrons, and the two across it 0.56 each on average. These counts move charge from anions to cations, so they compare only between sites with like neighbours, and to about 0.03 electron. In our tests an imbalance of under 0.2 electron followed the gradient poorly. In a few test crystals an s electron was worth about +3.6 mm/s of shift, and a p electron −0.4.", "The remaining notes are on the crystal's structure and ground state.", "In r²SCAN+rVV10, a gap as narrow as this crystal's is often half the real one, or less."]}, "run_times": {"this_property": ["r²SCAN+rVV10 single point with electric field gradients (12 atoms, 5×5×5 k-mesh): 17 s on 16 vCPUs (AMD EPYC).", "r²SCAN+rVV10 single point (12 atoms, 5×5×5 k-mesh): 26 s on 16 vCPUs (AMD EPYC).", "Together these used 11 vCPU-minutes."]}}